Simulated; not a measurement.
{"formula": "HfH2Te", "space_group": "R3m", "property": "relaxed structure and formation energy", "method": {"name": "r²SCAN", "program": "dft", "known_error": "On compounds other than oxides and halides in our tests, it missed measured formation enthalpies by 0.06 eV per atom and volumes by 1.6% on average. Its competing phases and elements may have used any of our builds. Put on one zero, their energies agreed within 0.13 meV per atom in nine of ten, but about one magnetic run in fifty ended in another state."}, "notes": ["A learned potential took the relaxation's first steps, and DFT finished it. No distortion of lower symmetry was looked for, except any that an order of spins or orbitals brings, so the crystal may be unstable against one.", "The values with spin–orbit coupling rest on a further run, with no atom moved. All the others leave it out.", "The hull is built from a list of measured and predicted phases of these elements, in the same method. Most of those were relaxed by a learned potential and then loosely by DFT, which in a few left the potential's cell as it was.", "In our tests the cohesive energies of 22 transition metals missed by 0.4 eV per atom on average, and a compound carries its elements' errors in proportion.", "The formation energy leaves out zero-point energy, which matters with so much hydrogen.", "A label such as H1 counts that element's sites, in the structure's order.", "The formation energy is relative to hcp Hf, H₂ molecules and trigonal Te.", "Our list of phases has no other structure of this formula, so none was compared.", "With spin–orbit coupling a gap in r²SCAN is usually too narrow, so it needn't be nearer the real one than the gap without."], "caution": "Some of these results are doubtful; see the notes after them.", "structure": {"cell": {"a": 3.581, "c": 14.941}, "sites": [["Hf", "3a", 0, 0, 0], ["H", "3a", 0, 0, 0.3179], ["H", "3a", 0, 0, 0.6195], ["Te", "3a", 0, 0, 0.8]], "relaxed_in": "r²SCAN", "before_relaxation": {"source": "a calculated one from the Alexandria database", "space_group": "R3m", "cell": {"a": 3.573, "c": 14.94}, "sites": [["Hf", "3a", 0, 0, 0], ["H", "3a", 0, 0, 0.318], ["H", "3a", 0, 0, 0.619], ["Te", "3a", 0, 0, 0.8007]]}}, "values": {"formation_energy_eV_per_atom": -0.593, "energy_above_hull_meV_per_atom": 0, "cohesive_energy_eV_per_atom": 3.92, "band_gap_eV": 0.55, "gap_is_direct": false, "least_direct_gap_eV": 1.02, "density_g_per_cm3": 9.25, "volume_Å3_per_atom": 13.83, "magnetic_order": "none", "formation_energy_with_spin_orbit_eV_per_atom": -0.587, "band_gap_with_spin_orbit_eV": 0.39, "least_direct_gap_with_spin_orbit_eV": 0.93, "dimensions_of_bonding": 3, "is_polar": true, "nearest_neighbours_Å": {"Hf–H": 2.08, "H–H": 2.12, "H–Te": 2.7}, "neighbours": {"Hf": "6 H (3 at 2.08 and 3 at 2.18 Å) and 4 Te (3 at 2.87 and 1 at 2.99 Å)", "H1": "3 Hf at 2.08 Å", "H2": "3 H at 2.12 Å and 3 Hf at 2.18 Å", "Te": "1 H at 2.70 Å and 4 Hf (3 at 2.87 and 1 at 2.99 Å)"}, "shortest_distances_of_other_pairs_Å": {"Hf–Hf": 3.58}, "lowest_mixture_of_other_formulas": [{"formula": "Hf7H16", "space_group": "Fm-3m", "share_of_atoms": 0.411, "formation_energy_eV_per_atom": -0.492, "structure_is_from": "our own calculations"}, {"formula": "HfTe2", "space_group": "P-3m1", "share_of_atoms": 0.375, "formation_energy_eV_per_atom": -0.994, "structure_is_from": "the Materials Project"}, {"formula": "H2", "share_of_atoms": 0.214}], "energy_above_that_mixture_meV_per_atom": -18}, "notes_on_the_results": {"notes": ["With a gap as narrow as this crystal's, r²SCAN can put the wrong valley lowest, as it does in Ge.", "Through its 6 H and 4 Te, Hf shares faces with 6 Hf, and corners with 6 Hf.", "The relaxed crystal is itself among the listed phases, one from Alexandria.", "No moments survive from a start with parallel spins.", "The band gap is indirect, from a point near k = (0.07, 0, 1.38) to a point near k = (0.13, 0.12, 1.5). The least direct gap lies at a point near k = (0.06, 0, 0.6). Here k is in the reciprocal axes of the conventional cell.", "Without spin–orbit coupling, a narrow gap in r²SCAN of a compound of Sb, Te, Hg or Tl can be too wide as well as too narrow."]}, "run_times": {"relaxation_and_ground_state": ["The learned potential PET-MAD, first guess at the structure, which DFT may not use (4 atoms): 12 s on 4 vCPUs (AMD EPYC).", "r²SCAN single point, 3 runs (4 atoms): from 6 s (196 k-points) to 11 s (196 k-points, spin-polarised) on 4 vCPUs (Intel Xeon), summing to 25 s.", "r²SCAN relaxation, 2 runs (4 atoms): 7 s (320 k-points, 4 steps) and 8 s (196 k-points, 6 steps) on 4 vCPUs (Intel Xeon).", "r²SCAN single point with band energies, 3 runs (4 atoms, 500 k-points): from 6 s (bands at 30 k-points) to 10 s (bands at 266 k-points) on 4 vCPUs (Intel Xeon), summing to 22 s.", "r²SCAN+SOC single point with band energies, 2 runs (4 atoms, 196 k-points): 9 s (with a search for the band edges over many further k-points) and 11 s (bands at 13 k-points) on 4 vCPUs (Intel Xeon).", "Together these used 6.3 vCPU-minutes."]}}